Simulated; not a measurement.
{"formula": "CaMg4Si2", "space_group": "P4_2/mnm", "property": "Bader charges", "method": {"name": "r²SCAN, with Bader's analysis of the density", "program": "our DFT code", "known_error": "In our tests on over 100 crystals, our DFT code's and VASP's mean charges of an element differed by 0.01 e in the median, and by about 0.3 e at most, in perchlorates, where our DFT code's match a calculation with all the electrons."}, "notes": ["A Bader charge is not an oxidation state: in a salt it's usually smaller, and in an alloy it also counts how the atoms share the space.", "Our own script averages the atoms' charges, and gives any maximum of the density on a bond between two like atoms of a non-metal or metalloid to those atoms.", "Electrons between the atoms, as in an electride, count as an atom's unless the density has a maximum there."], "caution": "Some of these results are doubtful; see the notes after them.", "values": {"mean_charges_e": {"Ca": 1.4, "Mg": null, "Si": -3.1}, "mean_basin_volumes_Å3": {"Ca": 15.7, "Mg": 8.3, "Si": 47.6}, "electrons_outside_the_atoms_per_formula_unit": null}, "structure": {"cell": {"a": 8.43, "c": 4.258}, "sites": [["Ca", "2a", 0, 0, 0], ["Mg", "8i", 0.1646, 0.5907, 0], ["Si", "4f", 0.2925, 0.2925, 0]], "relaxed_in": "r²SCAN", "starting_structure": "a calculated one from the Alexandria database"}, "ground_state": {"method": "r²SCAN", "program": "our DFT code", "energy_above_hull_meV_per_atom": 66, "magnetic_order": "none"}, "notes_on_the_results": {"notes": ["The density has maxima away from the nuclei, whose 0.75 electrons per formula unit belong to no atom.", "Some are so faint that a small change of the density could remove them. Mg has +1.39 e with them and about +1.20 without, so its charge is not settled.", "The basins leave out 5% of the cell, where the density is under 0.001 electrons per bohr³ or belongs to no atom."]}, "run_times": {"this_property": ["Our DFT code, r²SCAN single point with Bader charges (14 atoms, 300 k-points): 65 s on 4 vCPUs (Intel Xeon)."]}}